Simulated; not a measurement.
{"formula": "NiGaSn", "space_group": "F-43m", "property": "plasma frequency and Fermi velocity", "method": {"name": "r²SCAN", "program": "The DFT code and BoltzTraP2 26.3.1", "known_error": "In our tests on 28 metals, its plasma frequencies missed the measured ones by 13% in the median and were mostly too high, most of all in the magnets Fe and FeSn, at 1.7 and 2.6 times the measured."}, "notes": ["BoltzTraP2 interpolated the bands from 145 irreducible k-points. The sums over the Fermi surface are at 300 K, without spin–orbit coupling. The plasma frequency is Drude's, unscreened. All electrons are taken to have one mean free path λ, which isn't calculated. Correlations that make electrons heavier are left out.", "The remaining notes are on the crystal's structure and ground state.", "r²SCAN puts grey tin, the reference for Sn, about 0.1 eV per atom too far below white tin, the metal (against the real difference in Mehl et al., arXiv:2010.07168). So a metal's formation energy can be about 0.1 eV too high for each Sn atom, as our fit to measured intermetallics also finds, with a wide scatter. That changes its energy above the hull only where elemental Sn is a competing phase."], "values": {"plasma_frequency_eV": 7.42, "rms_fermi_velocity_1e5_m_per_s": 10.8, "resistivity_times_mean_free_path_1e-16_ohm_m2": 9.81}, "structure": {"cell": {"a": 5.909}, "sites": [["Ni", "4a", 0, 0, 0], ["Ga", "4c", 0.25, 0.25, 0.25], ["Sn", "4d", 0.75, 0.75, 0.75]], "relaxed_in": "r²SCAN", "starting_structure": "a calculated one from the Open Quantum Materials Database"}, "ground_state": {"method": "r²SCAN", "program": "dft", "energy_above_hull_meV_per_atom": 44, "magnetic_order": "none"}, "notes_on_the_results": {"notes": ["On their own k-mesh, these sums have 0.31 states per eV and atom at the Fermi level."]}, "run_times": {"this_property": ["r²SCAN single point with band energies, 3 runs (3 atoms, 1,024 k-points): from 8 s (bands at 56 k-points) to 12 s (bands at 320 k-points) on 4 vCPUs (AMD EPYC), summing to 29 s.", "BoltzTraP2, band interpolation and Boltzmann transport, 2 runs (3 atoms, 4 bands): 6 s (56 irreducible k-points) and 7 s (145 irreducible k-points) on 4 vCPUs (AMD EPYC).", "Together these used 2.8 vCPU-minutes."]}}